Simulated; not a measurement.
{"series": "A free film of monoclinic (P2₁/c) Hf0.5Zr0.5O2 with (001) faces, at its crystal's own lattice, bare", "what_changes": "the thickness", "about": "These values are gathered from the members' own records, and the series may have further members that aren't given here. A pair of members is compared in the methods that have both. The methods disagree on it if two put it in opposite orders, each by more than any stated margin, and it's otherwise too close to tell if one is within that margin. Signs are counted likewise. A percentage is null where the mean size is within the margin. Agreement between methods doesn't show that they're right.", "quantities": [{"quantity": "the mean surface energy of its two faces, in J/m²", "methods_and_checks": ["Single points, in VASP unless another code is named, on r²SCAN+rVV10 structures that the learned potential PET-MAD searched, at 0 K with static nuclei. One-shot HSE06 is HSE06's energy and levels on r²SCAN+rVV10's orbitals, without self-consistency. r²SCAN+rVV10's bare surface energies, as means over Wulff shapes, against 17 measured on oxides, nearly all by calorimetry on powders: 28% off on average (our mark is 25%), and 7 are too large in size; the changes between them are 79% off (mark 50%), and 37 of 49 go the right way. This missed our marks. The measurements disagree too: monoclinic ZrO2 has 3.45 J/m² by its heat of solution (Radha et al., 2009), and 1.93 by that of adsorbing water (Drazin and Castro, 2015). r²SCAN+rVV10's shifts of the outer atoms, against 18 from diffraction on TiO2, Al2O3, MgO and ZnO: 64% off on average (our mark is 40%), and 12 are too large in size; 16 of 18 have the right sign. This missed our marks. A search with twice the effort, from another seed, found a lower form, by over 0.02 J/m², in 0 of 40 bare films that keep their phase. The largest gain was 0.00 J/m², or 0% of their mean surface energy. The records give the forms so found, but a film with no such start may have missed as much."], "members": [{"member": "2 layers", "note": "A film that we count as having left this phase is 0.45 J/m² lower in r²SCAN+rVV10. Any faces with which it leaves its phase are passed over, so its faces needn't be those that it has at other thicknesses.", "r²SCAN+rVV10": 2.121, "r²SCAN": 1.897, "PBEsol": 1.81, "LDA": 2.072, "one-shot HSE06": 1.772, "HSE06": 1.769}, {"member": "3 layers", "note": "A film that we count as having left this phase is 0.28 J/m² lower in r²SCAN+rVV10. Any faces with which it leaves its phase are passed over, so its faces needn't be those that it has at other thicknesses.", "r²SCAN+rVV10": 2.103, "r²SCAN": 1.864, "PBEsol": 1.783, "LDA": 2.054, "one-shot HSE06": 1.738, "HSE06": 1.736}, {"member": "4 layers", "r²SCAN+rVV10": 1.892, "r²SCAN": 1.642, "PBEsol": 1.596, "LDA": 1.886, "one-shot HSE06": 1.517, "HSE06": 1.515}, {"member": "5 layers", "r²SCAN+rVV10": 1.915, "r²SCAN": 1.662, "PBEsol": 1.614, "LDA": 1.902, "one-shot HSE06": 1.538, "HSE06": 1.536}, {"member": "6 layers", "r²SCAN+rVV10": 1.924, "r²SCAN": 1.67, "PBEsol": 1.619, "LDA": 1.906, "one-shot HSE06": 1.543, "HSE06": 1.541, "PBEsol in Quantum ESPRESSO": 1.619}, {"member": "7 layers", "r²SCAN+rVV10": 1.929, "r²SCAN": 1.673, "PBEsol": 1.624, "LDA": 1.914, "one-shot HSE06": 1.547, "HSE06": 1.544}, {"member": "8 layers", "r²SCAN+rVV10": 1.931, "r²SCAN": 1.674, "PBEsol": 1.622, "LDA": 1.908, "one-shot HSE06": 1.546, "HSE06": 1.544}, {"member": "12 layers", "r²SCAN+rVV10": 1.932, "r²SCAN": 1.672, "PBEsol": 1.623, "LDA": 1.916, "one-shot HSE06": 1.545}], "agreement": {"margin": 0.02, "all methods": {"on_each_member's_sign": {"agree": 8, "disagree": 0}, "on_each_pair's_order": {"agree": 15, "disagree": 0, "too_close_to_tell": 13}}, "r²SCAN against r²SCAN+rVV10": {"on_each_member's_sign": {"agree": 8, "disagree": 0}, "on_each_pair's_order": {"agree": 16, "disagree": 0, "too_close_to_tell": 12}, "mean_difference": -0.249, "mean_absolute_difference_as_percent_of_the_mean_size": 12.7, "mean_absolute_difference_in_changes_between_members_as_percent_of_their_mean_size": 14.1}, "PBEsol against r²SCAN+rVV10": {"on_each_member's_sign": {"agree": 8, "disagree": 0}, "on_each_pair's_order": {"agree": 16, "disagree": 0, "too_close_to_tell": 12}, "mean_difference": -0.307, "mean_absolute_difference_as_percent_of_the_mean_size": 15.6, "mean_absolute_difference_in_changes_between_members_as_percent_of_their_mean_size": 9.1}, "LDA against r²SCAN+rVV10": {"on_each_member's_sign": {"agree": 8, "disagree": 0}, "on_each_pair's_order": {"agree": 15, "disagree": 0, "too_close_to_tell": 13}, "mean_difference": -0.0236, "mean_absolute_difference_as_percent_of_the_mean_size": 1.2, "mean_absolute_difference_in_changes_between_members_as_percent_of_their_mean_size": 19.7}, "one-shot HSE06 against r²SCAN+rVV10": {"on_each_member's_sign": {"agree": 8, "disagree": 0}, "on_each_pair's_order": {"agree": 17, "disagree": 0, "too_close_to_tell": 11}, "mean_difference": -0.375, "mean_absolute_difference_as_percent_of_the_mean_size": 19.1, "mean_absolute_difference_in_changes_between_members_as_percent_of_their_mean_size": 15.2}, "HSE06 against r²SCAN+rVV10": {"on_each_member's_sign": {"agree": 7, "disagree": 0}, "on_each_pair's_order": {"agree": 14, "disagree": 0, "too_close_to_tell": 7}, "mean_difference": -0.376, "mean_absolute_difference_as_percent_of_the_mean_size": 19.0, "mean_absolute_difference_in_changes_between_members_as_percent_of_their_mean_size": 13.7}}}, {"quantity": "the film's energy over the compound's usual crystal, in meV per cation", "methods_and_checks": ["Single points, in VASP unless another code is named, on r²SCAN+rVV10 structures that the learned potential PET-MAD searched, at 0 K with static nuclei. One-shot HSE06 is HSE06's energy and levels on r²SCAN+rVV10's orbitals, without self-consistency. r²SCAN+rVV10's bare surface energies, as means over Wulff shapes, against 17 measured on oxides, nearly all by calorimetry on powders: 28% off on average (our mark is 25%), and 7 are too large in size; the changes between them are 79% off (mark 50%), and 37 of 49 go the right way. This missed our marks. The measurements disagree too: monoclinic ZrO2 has 3.45 J/m² by its heat of solution (Radha et al., 2009), and 1.93 by that of adsorbing water (Drazin and Castro, 2015). r²SCAN+rVV10's shifts of the outer atoms, against 18 from diffraction on TiO2, Al2O3, MgO and ZnO: 64% off on average (our mark is 40%), and 12 are too large in size; 16 of 18 have the right sign. This missed our marks. A search with twice the effort, from another seed, found a lower form, by over 0.02 J/m², in 0 of 40 bare films that keep their phase. The largest gain was 0.00 J/m², or 0% of their mean surface energy. The records give the forms so found, but a film with no such start may have missed as much."], "members": [{"member": "2 layers", "note": "A film that we count as having left this phase is 0.45 J/m² lower in r²SCAN+rVV10. Any faces with which it leaves its phase are passed over, so its faces needn't be those that it has at other thicknesses.", "r²SCAN+rVV10": 1761.4, "r²SCAN": 1575.5, "PBEsol": 1503.0, "LDA": 1720.7, "one-shot HSE06": 1471.0, "HSE06": 1468.8}, {"member": "3 layers", "note": "A film that we count as having left this phase is 0.28 J/m² lower in r²SCAN+rVV10. Any faces with which it leaves its phase are passed over, so its faces needn't be those that it has at other thicknesses.", "r²SCAN+rVV10": 1164.7, "r²SCAN": 1032.0, "PBEsol": 986.9, "LDA": 1137.1, "one-shot HSE06": 962.1, "HSE06": 960.9}, {"member": "4 layers", "r²SCAN+rVV10": 785.8, "r²SCAN": 682.0, "PBEsol": 662.7, "LDA": 783.4, "one-shot HSE06": 629.8, "HSE06": 629.0}, {"member": "5 layers", "r²SCAN+rVV10": 636.4, "r²SCAN": 552.4, "PBEsol": 536.2, "LDA": 632.1, "one-shot HSE06": 510.8, "HSE06": 510.1}, {"member": "6 layers", "r²SCAN+rVV10": 532.9, "r²SCAN": 462.4, "PBEsol": 448.2, "LDA": 527.7, "one-shot HSE06": 427.2, "HSE06": 426.5}, {"member": "7 layers", "r²SCAN+rVV10": 458.1, "r²SCAN": 397.1, "PBEsol": 385.3, "LDA": 454.2, "one-shot HSE06": 367.0, "HSE06": 366.4}, {"member": "8 layers", "r²SCAN+rVV10": 401.3, "r²SCAN": 347.9, "PBEsol": 336.9, "LDA": 396.3, "one-shot HSE06": 321.1, "HSE06": 320.6}, {"member": "12 layers", "r²SCAN+rVV10": 267.8, "r²SCAN": 231.6, "PBEsol": 224.7, "LDA": 265.3, "one-shot HSE06": 213.8}], "agreement": {"margin": 3.0, "all methods": {"on_each_member's_sign": {"agree": 8, "disagree": 0}, "on_each_pair's_order": {"agree": 28, "disagree": 0}}, "r²SCAN against r²SCAN+rVV10": {"on_each_member's_sign": {"agree": 8, "disagree": 0}, "on_each_pair's_order": {"agree": 28, "disagree": 0}, "mean_difference": -90.9, "mean_absolute_difference_as_percent_of_the_mean_size": 12.1, "mean_absolute_difference_in_changes_between_members_as_percent_of_their_mean_size": 10.3}, "PBEsol against r²SCAN+rVV10": {"on_each_member's_sign": {"agree": 8, "disagree": 0}, "on_each_pair's_order": {"agree": 28, "disagree": 0}, "mean_difference": -116.0, "mean_absolute_difference_as_percent_of_the_mean_size": 15.4, "mean_absolute_difference_in_changes_between_members_as_percent_of_their_mean_size": 14.6}, "LDA against r²SCAN+rVV10": {"on_each_member's_sign": {"agree": 8, "disagree": 0}, "on_each_pair's_order": {"agree": 28, "disagree": 0}, "mean_difference": -11.5, "mean_absolute_difference_as_percent_of_the_mean_size": 1.5, "mean_absolute_difference_in_changes_between_members_as_percent_of_their_mean_size": 2.6}, "one-shot HSE06 against r²SCAN+rVV10": {"on_each_member's_sign": {"agree": 8, "disagree": 0}, "on_each_pair's_order": {"agree": 28, "disagree": 0}, "mean_difference": -138.0, "mean_absolute_difference_as_percent_of_the_mean_size": 18.4, "mean_absolute_difference_in_changes_between_members_as_percent_of_their_mean_size": 16.2}, "HSE06 against r²SCAN+rVV10": {"on_each_member's_sign": {"agree": 7, "disagree": 0}, "on_each_pair's_order": {"agree": 21, "disagree": 0}, "mean_difference": -151.0, "mean_absolute_difference_as_percent_of_the_mean_size": 18.4, "mean_absolute_difference_in_changes_between_members_as_percent_of_their_mean_size": 15.8}}}, {"quantity": "the film's gap, in eV", "methods_and_checks": ["Single points, in VASP unless another code is named, on r²SCAN+rVV10 structures that the learned potential PET-MAD searched, at 0 K with static nuclei. One-shot HSE06 is HSE06's energy and levels on r²SCAN+rVV10's orbitals, without self-consistency. The crystals' ionisation energies in HSE06, one-shot or self-consistent, against 9 from photoemission on oxides and GaN: 7% off on average (our mark is 10%), and 3 are too large in size; the changes between them are 71% off (mark 50%), and 24 of 27 go the right way. This missed our marks. A search with twice the effort, from another seed, found a lower form, by over 0.02 J/m², in 0 of 40 bare films that keep their phase. The largest gain was 0.00 J/m², or 0% of their mean surface energy. The records give the forms so found, but a film with no such start may have missed as much. One-shot gaps are wider than self-consistent ones by 10% in TiO2, 32% in CeO2, and within 5% of them in our other compounds that had both."], "members": [{"member": "2 layers", "note": "A film that we count as having left this phase is 0.45 J/m² lower in r²SCAN+rVV10. Any faces with which it leaves its phase are passed over, so its faces needn't be those that it has at other thicknesses.", "r²SCAN+rVV10": 3.83, "one-shot HSE06": 5.0, "HSE06": 4.88}, {"member": "3 layers", "note": "A film that we count as having left this phase is 0.28 J/m² lower in r²SCAN+rVV10. Any faces with which it leaves its phase are passed over, so its faces needn't be those that it has at other thicknesses.", "r²SCAN+rVV10": 4.0, "one-shot HSE06": 5.21, "HSE06": 5.08}, {"member": "4 layers", "r²SCAN+rVV10": 3.98, "one-shot HSE06": 5.2, "HSE06": 5.08}, {"member": "5 layers", "r²SCAN+rVV10": 3.92, "one-shot HSE06": 5.13, "HSE06": 5.01}, {"member": "6 layers", "r²SCAN+rVV10": 3.87, "one-shot HSE06": 5.08, "HSE06": 4.96}, {"member": "7 layers", "r²SCAN+rVV10": 3.85, "one-shot HSE06": 5.06, "HSE06": 4.94}, {"member": "8 layers", "r²SCAN+rVV10": 3.8, "one-shot HSE06": 5.01, "HSE06": 4.89}, {"member": "12 layers", "r²SCAN+rVV10": 3.68, "one-shot HSE06": 4.89}], "agreement": {"margin": 0.05, "all methods": {"on_each_member's_sign": {"agree": 8, "disagree": 0}, "on_each_pair's_order": {"agree": 21, "disagree": 0, "too_close_to_tell": 7}}, "one-shot HSE06 against r²SCAN+rVV10": {"on_each_member's_sign": {"agree": 8, "disagree": 0}, "on_each_pair's_order": {"agree": 21, "disagree": 0, "too_close_to_tell": 7}, "mean_difference": 1.21, "mean_absolute_difference_as_percent_of_the_mean_size": 31.2, "mean_absolute_difference_in_changes_between_members_as_percent_of_their_mean_size": 10.2}, "HSE06 against r²SCAN+rVV10": {"on_each_member's_sign": {"agree": 7, "disagree": 0}, "on_each_pair's_order": {"agree": 14, "disagree": 0, "too_close_to_tell": 7}, "mean_difference": 1.08, "mean_absolute_difference_as_percent_of_the_mean_size": 27.9, "mean_absolute_difference_in_changes_between_members_as_percent_of_their_mean_size": 17.5}}}, {"quantity": "the crystal's ionisation energy through the film's faces, as their mean, in eV", "methods_and_checks": ["Single points, in VASP unless another code is named, on r²SCAN+rVV10 structures that the learned potential PET-MAD searched, at 0 K with static nuclei. One-shot HSE06 is HSE06's energy and levels on r²SCAN+rVV10's orbitals, without self-consistency. The crystals' ionisation energies in HSE06, one-shot or self-consistent, against 9 from photoemission on oxides and GaN: 7% off on average (our mark is 10%), and 3 are too large in size; the changes between them are 71% off (mark 50%), and 24 of 27 go the right way. This missed our marks. A search with twice the effort, from another seed, found a lower form, by over 0.02 J/m², in 0 of 40 bare films that keep their phase. The largest gain was 0.00 J/m², or 0% of their mean surface energy. The records give the forms so found, but a film with no such start may have missed as much. One-shot gaps are wider than self-consistent ones by 10% in TiO2, 32% in CeO2, and within 5% of them in our other compounds that had both."], "members": [{"member": "2 layers", "note": "A film that we count as having left this phase is 0.45 J/m² lower in r²SCAN+rVV10. Any faces with which it leaves its phase are passed over, so its faces needn't be those that it has at other thicknesses.", "r²SCAN+rVV10": 7.33, "one-shot HSE06": 8.07, "HSE06": 8.06}, {"member": "3 layers", "note": "A film that we count as having left this phase is 0.28 J/m² lower in r²SCAN+rVV10. Any faces with which it leaves its phase are passed over, so its faces needn't be those that it has at other thicknesses.", "r²SCAN+rVV10": 7.6, "one-shot HSE06": 8.34, "HSE06": 8.33}, {"member": "4 layers", "r²SCAN+rVV10": 7.72, "one-shot HSE06": 8.45, "HSE06": 8.44}, {"member": "5 layers", "r²SCAN+rVV10": 7.69, "one-shot HSE06": 8.43, "HSE06": 8.41}, {"member": "6 layers", "r²SCAN+rVV10": 7.68, "one-shot HSE06": 8.41, "HSE06": 8.38}, {"member": "7 layers", "r²SCAN+rVV10": 7.67, "one-shot HSE06": 8.41, "HSE06": 8.38}, {"member": "8 layers", "r²SCAN+rVV10": 7.66, "one-shot HSE06": 8.4, "HSE06": 8.38}, {"member": "12 layers", "r²SCAN+rVV10": 7.66, "one-shot HSE06": 8.4}], "agreement": {"margin": 0.05, "all methods": {"on_each_member's_sign": {"agree": 8, "disagree": 0}, "on_each_pair's_order": {"agree": 10, "disagree": 0, "too_close_to_tell": 18}}, "one-shot HSE06 against r²SCAN+rVV10": {"on_each_member's_sign": {"agree": 8, "disagree": 0}, "on_each_pair's_order": {"agree": 13, "disagree": 0, "too_close_to_tell": 15}, "mean_difference": 0.738, "mean_absolute_difference_as_percent_of_the_mean_size": 9.7, "mean_absolute_difference_in_changes_between_members_as_percent_of_their_mean_size": 3.7}, "HSE06 against r²SCAN+rVV10": {"on_each_member's_sign": {"agree": 7, "disagree": 0}, "on_each_pair's_order": {"agree": 9, "disagree": 0, "too_close_to_tell": 12}, "mean_difference": 0.719, "mean_absolute_difference_as_percent_of_the_mean_size": 9.4, "mean_absolute_difference_in_changes_between_members_as_percent_of_their_mean_size": 9.5}}}, {"quantity": "the mean surface stress, in N/m", "methods_and_checks": ["Single points, in VASP unless another code is named, on r²SCAN+rVV10 structures that the learned potential PET-MAD searched, at 0 K with static nuclei. One-shot HSE06 is HSE06's energy and levels on r²SCAN+rVV10's orbitals, without self-consistency. It hasn't been checked against measurements. A search with twice the effort, from another seed, found a lower form, by over 0.02 J/m², in 0 of 40 bare films that keep their phase. The largest gain was 0.00 J/m², or 0% of their mean surface energy. The records give the forms so found, but a film with no such start may have missed as much."], "members": [{"member": "2 layers", "note": "A film that we count as having left this phase is 0.45 J/m² lower in r²SCAN+rVV10. Any faces with which it leaves its phase are passed over, so its faces needn't be those that it has at other thicknesses.", "r²SCAN+rVV10": 1.95}, {"member": "3 layers", "note": "A film that we count as having left this phase is 0.28 J/m² lower in r²SCAN+rVV10. Any faces with which it leaves its phase are passed over, so its faces needn't be those that it has at other thicknesses.", "r²SCAN+rVV10": 2.13}, {"member": "4 layers", "r²SCAN+rVV10": 3.51}, {"member": "5 layers", "r²SCAN+rVV10": 3.58}, {"member": "6 layers", "r²SCAN+rVV10": 3.59}, {"member": "7 layers", "r²SCAN+rVV10": 3.69}, {"member": "8 layers", "r²SCAN+rVV10": 3.56}, {"member": "12 layers", "r²SCAN+rVV10": 3.78}]}]}